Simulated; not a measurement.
{"material": "amorphous SiO₂/largely crystalline HfO₂ with an oxide layer of 50% Lu and 50% Yb", "family": "dipole layers between amorphous silica and largely crystalline hafnia", "design": {"dopant": "Lu", "codopant": "Yb", "share": 50}, "added_cations_1e14_per_cm2": {"Lu": 3.63, "Yb": 3.63}, "method": "Learned potentials made this structure. NEP89 quenched the two films, and PET-MAD relaxed them, and then, with every mass set to 25 u, melted the middle of the stack at 5000 K, held it at 3200 K for 4.5 ps, cooled it to 1400 K in 9 ps and then to 100 K, and relaxed it. r²SCAN in VASP at 420 eV (PAW, Γ point, dipole correction) then relaxed it for up to 12 steps, towards 0.12 eV/Å. Atoms tagged 0 stayed where the potentials put them, and those tagged 2 moved as one body. A threshold shift is the vacuum step of a blank, which is the same stack with a layer of HfO₂, less this stack's. The learned potential is poor for open 4f shells, so it melted Lu in place of Yb, and only the DFT relaxation tells the two apart. There Yb is trivalent, with its 4f electrons held in the core, so their levels are left out of the gap. Our DFT code has no PAW file of Eu, Gd or Yb with 4f in the core, so VASP calculated these cells. The undoped ones are our DFT code's.", "check_against_measurements": "This method missed its check: for six elements, differences between mean shifts were 0.32 V off, where 0.25 was allowed and predicting no change gives 0.44. That supports a large change's direction, and not its size. The other quantities are unchecked. No measured shift was compared for Lu. No measured shift was compared for Yb.", "limits": "There is no silicon channel, gate metal or fixed charge, and the layer was put at the interface by hand. The potentials have no explicit long-range electrostatics. PET-MAD's energies favour large dipoles more than r²SCAN's do, so it probably exaggerates differences between layers. The slab's free faces can set its gap. The melt's height is fixed by an assumed volume for each oxide, which the added thickness mostly repeats.", "note": "This is one small glass. Its step scatters from glass to glass by 0.6 to 1.2 V, depending on the layer, so only the mean of many is a prediction. A state's shares are of its weight inside VASP's PAW spheres, and another division would give other shares.", "zero_of_the_shifts": "The blank only adds HfO₂ to HfO₂, which should shift nothing, yet its vacuum step lies 0.26 ± 0.05 V from that of the stack with no layer, for an unknown cause. So the zero of these shifts is unsure by about that much, and those from the blank were mostly more negative than the measured ones.", "threshold_shift_of_all_cells_V": {"mean": -0.288, "standard_error": 0.083, "cells": 128, "mean_from_the_stack_with_no_layer": -0.023}, "r2SCAN": {"vacuum_step_hafnia_less_silica_eV": -2.134, "slab_gap_eV": 3.391, "highest_filled_state_shares": {"Si": 0.02, "O": 0.95, "Hf": 0.0, "Yb": 0.03, "Lu": 0.0}, "lowest_empty_state_shares": {"Si": 0.0, "O": 0.14, "Hf": 0.86, "Yb": 0.0, "Lu": 0.0}, "threshold_shift_V": 0.654, "largest_force_left_eV_per_angstrom": 0.809, "dopants": {"Lu": {"effective_coordination_number": 5.17, "oxygen_bond_angstrom": 2.171, "share_of_its_oxygens_on_Si": 0.5, "share_of_its_oxygens_on_Hf": 0.6}, "Yb": {"effective_coordination_number": 4.86, "oxygen_bond_angstrom": 2.177, "share_of_its_oxygens_on_Si": 0.72, "share_of_its_oxygens_on_Hf": 0.22}}, "Si_O_Si_bridges": 37, "oxygens_on_one_Si": 21, "O_O_bonds": 0}, "structure_from_the_learned_potentials": {"cell_angstrom": [10.5, 10.5, 29.0], "elements": "Si O Si O O O O O O Si O O Si O O O Si O O O Si O O O Si O O O O O Si O Si Si Si Si Si Si O O O O O Si Si O O O Si O O Si O Si Si O O Si O Si O O O O Si O O O O O Si O O Hf O O O O O O O O Hf Hf O Hf O O Hf O O O O O O O O O Hf Hf Hf Hf Hf Hf Hf O Hf O O O O O Hf Hf Hf Hf O O O Hf O O O Hf O O O Hf O O O O O Hf Hf O O O O Hf O Hf O O O O O O Yb O O O O Lu Yb O Yb Lu Lu O O O Lu Yb", "tags": "00101001100001000111111100000101000011100011011011010110011001000110111021122122111211212121211222121211122111121121221122221122221212211212122111111111111111111111", "positions_angstrom": [[4.132, 8.754, 5.924], [2.688, 8.373, 5.223], [4.331, 6.852, 16.524], [7.721, 10.191, 6.286], [4.079, 9.805, 13.082], [3.812, 10.216, 6.532], [1.936, 1.716, 6.043], [3.664, 3.227, 9.94], [1.48, 1.657, 10.438], [5.612, 3.394, 6.636], [0.353, 2.418, 8.133], [10.269, 0.332, 6.639], [8.254, 7.881, 8.46], [9.482, 2.827, 10.324], [8.756, 3.938, 7.895], [3.432, 5.638, 8.343], [9.342, 2.672, 8.726], [1.34, 4.358, 12.069], [6.849, 4.635, 15.699], [6.033, 2.178, 10.434], [1.609, 8.297, 11.169], [5.548, 4.739, 10.716], [3.171, 10.311, 18.261], [8.296, 8.151, 12.376], [0.407, 1.832, 6.594], [3.043, 1.366, 8.312], [9.001, 9.326, 8.443], [4.945, 4.82, 6.213], [0.233, 7.231, 5.544], [3.98, 5.265, 16.224], [9.237, 6.753, 5.983], [1.415, 5.981, 9.831], [8.638, 3.799, 6.268], [2.546, 6.866, 8.968], [3.883, 5.871, 6.788], [1.753, 7.31, 6.07], [8.292, 8.463, 14.055], [5.569, 1.029, 11.447], [3.824, 0.875, 11.041], [9.83, 2.774, 5.767], [2.514, 5.866, 5.892], [5.71, 3.415, 8.241], [6.159, 10.104, 11.064], [0.936, 5.7, 11.363], [7.04, 8.724, 6.066], [0.032, 8.318, 10.732], [1.836, 9.678, 11.868], [8.46, 1.379, 8.248], [5.268, 3.453, 9.799], [8.153, 5.186, 20.159], [4.424, 7.41, 6.812], [5.511, 5.23, 12.284], [5.634, 8.903, 5.262], [9.198, 7.485, 11.191], [10.043, 2.802, 15.891], [9.16, 6.843, 7.606], [8.917, 5.226, 5.555], [2.907, 1.812, 9.85], [4.738, 6.691, 12.236], [3.354, 1.25, 6.744], [6.888, 8.104, 7.588], [8.109, 7.388, 9.984], [7.098, 3.296, 5.971], [4.581, 2.198, 6.232], [8.854, 0.055, 7.398], [8.94, 1.793, 16.596], [5.657, 1.467, 12.991], [1.863, 7.658, 7.69], [8.254, 6.903, 18.13], [1.733, 6.973, 12.183], [2.901, 0.256, 12.425], [8.114, 7.74, 5.32], [9.316, 1.599, 23.723], [6.947, 1.608, 17.601], [5.342, 5.187, 19.346], [6.507, 1.597, 23.773], [9.317, 5.101, 23.721], [5.482, 1.652, 19.644], [1.577, 3.348, 21.962], [4.072, 8.598, 23.724], [5.436, 8.429, 19.725], [1.641, 9.495, 16.265], [1.621, 5.282, 16.983], [0.111, 10.346, 23.35], [3.22, 7.116, 17.776], [4.428, 3.331, 19.346], [4.067, 1.604, 23.719], [2.87, 5.017, 20.131], [7.945, 1.599, 22.25], [2.838, 8.443, 20.077], [4.108, 6.847, 21.764], [2.898, 1.884, 20.14], [9.323, 8.6, 23.724], [0.057, 2.001, 19.575], [8.158, 1.459, 20.087], [4.064, 5.102, 23.725], [6.506, 5.097, 23.774], [4.102, 3.355, 21.764], [4.17, 6.809, 19.689], [5.361, 6.848, 23.35], [4.573, 10.371, 19.62], [2.696, 5.099, 22.248], [8.985, 3.344, 19.706], [9.556, 10.386, 19.624], [9.659, 6.684, 19.559], [6.827, 3.348, 21.961], [0.114, 6.848, 23.346], [1.553, 5.742, 15.17], [2.067, 1.409, 13.096], [0.533, 10.416, 18.227], [2.592, 3.477, 18.002], [9.353, 3.347, 21.767], [7.036, 8.571, 18.404], [2.366, 0.769, 16.656], [7.944, 5.099, 22.25], [1.636, 8.676, 18.366], [9.356, 10.347, 21.766], [1.258, 5.099, 23.771], [5.912, 10.265, 17.975], [1.504, 3.316, 19.677], [1.257, 1.597, 23.777], [6.514, 8.6, 23.776], [6.831, 10.347, 21.958], [5.357, 3.349, 23.348], [3.838, 1.366, 15.569], [2.804, 8.07, 10.042], [6.832, 6.85, 21.963], [5.364, 10.347, 23.348], [1.58, 10.349, 21.962], [4.107, 10.345, 21.767], [0.111, 8.525, 19.773], [9.357, 6.85, 21.764], [7.808, 3.383, 18.173], [2.7, 8.6, 22.25], [2.693, 1.599, 22.251], [5.358, 3.118, 17.572], [0.084, 4.771, 19.592], [1.583, 6.85, 21.956], [9.249, 9.66, 14.452], [0.107, 3.347, 23.35], [6.467, 1.624, 15.731], [7.949, 8.599, 22.251], [1.264, 8.597, 23.773], [5.736, 7.155, 17.318], [7.028, 5.344, 12.754], [9.832, 6.033, 11.598], [8.109, 8.73, 20.107], [9.652, 3.345, 14.419], [5.115, 3.401, 15.378], [0.674, 6.817, 17.983], [4.103, 7.621, 15.153], [4.572, 4.486, 13.44], [0.05, 4.016, 16.866], [9.941, 10.373, 16.248], [3.162, 6.16, 13.873], [0.761, 1.669, 15.85], [0.418, 2.497, 11.958], [5.797, 8.507, 12.292], [5.385, 0.177, 14.647], [6.707, 8.974, 14.152], [8.432, 10.045, 17.875], [8.607, 7.093, 14.8], [6.86, 5.212, 17.739], [8.322, 5.1, 14.308]]}, "structure_after_r2SCAN": {"cell_angstrom": [10.5, 10.5, 29.0], "elements": "Si O Si O O O O O O Si O O Si O O O Si O O O Si O O O Si O O O O O Si O Si Si Si Si Si Si O O O O O Si Si O O O Si O O Si O Si Si O O Si O Si O O O O Si O O O O O Si O O Hf O O O O O O O O Hf Hf O Hf O O Hf O O O O O O O O O Hf Hf Hf Hf Hf Hf Hf O Hf O O O O O Hf Hf Hf Hf O O O Hf O O O Hf O O O Hf O O O O O Hf Hf O O O O Hf O Hf O O O O O O Yb O O O O Lu Yb O Yb Lu Lu O O O Lu Yb", "tags": "00101001100001000111111100000101000011100011011011010110011001000110111021122122111211212121211222121211122111121121221122221122221212211212122111111111111111111111", "positions_angstrom": [[4.132, 8.754, 5.924], [2.688, 8.373, 5.223], [4.733, 7.083, 15.973], [7.721, 10.191, 6.286], [4.218, 10.042, 13.249], [3.812, 10.216, 6.532], [1.936, 1.716, 6.043], [3.775, 3.208, 10.024], [1.543, 1.661, 10.447], [5.612, 3.394, 6.636], [0.353, 2.418, 8.133], [10.269, 0.332, 6.639], [8.254, 7.881, 8.46], [9.494, 2.87, 10.327], [8.756, 3.938, 7.895], [3.432, 5.638, 8.343], [9.342, 2.672, 8.726], [1.374, 4.399, 11.999], [7.238, 4.963, 15.137], [6.104, 2.033, 10.325], [1.694, 8.347, 11.135], [5.867, 4.704, 10.547], [3.785, 10.678, 17.688], [8.462, 8.39, 12.293], [0.407, 1.832, 6.594], [3.043, 1.366, 8.312], [9.001, 9.326, 8.443], [4.945, 4.82, 6.213], [0.233, 7.231, 5.544], [4.237, 5.522, 15.769], [9.237, 6.753, 5.983], [1.374, 5.999, 9.78], [8.638, 3.799, 6.268], [2.546, 6.866, 8.968], [3.883, 5.871, 6.788], [1.753, 7.31, 6.07], [8.548, 8.749, 13.916], [5.64, 0.972, 11.442], [3.888, 0.858, 11.063], [9.83, 2.774, 5.767], [2.514, 5.866, 5.892], [5.71, 3.415, 8.241], [6.175, 9.982, 11.285], [0.949, 5.745, 11.317], [7.04, 8.724, 6.066], [0.128, 8.387, 10.669], [2.013, 9.632, 11.955], [8.46, 1.379, 8.248], [5.379, 3.373, 9.788], [8.894, 5.592, 19.624], [4.424, 7.41, 6.812], [5.647, 5.483, 11.932], [5.634, 8.903, 5.262], [9.263, 7.625, 11.135], [10.329, 3.168, 15.551], [9.16, 6.843, 7.606], [8.917, 5.226, 5.555], [2.977, 1.806, 9.865], [4.652, 6.777, 11.824], [3.354, 1.25, 6.744], [6.888, 8.104, 7.588], [8.165, 7.392, 9.979], [7.098, 3.296, 5.971], [4.581, 2.198, 6.232], [8.854, 0.055, 7.398], [9.352, 2.078, 16.307], [5.828, 1.654, 12.893], [1.863, 7.658, 7.69], [8.75, 7.226, 17.602], [1.764, 6.993, 12.112], [2.996, 0.304, 12.485], [8.114, 7.74, 5.32], [10.039, 2.015, 23.128], [7.39, 2.066, 17.192], [5.976, 5.588, 18.842], [7.23, 2.013, 23.178], [10.04, 5.518, 23.125], [6.077, 2.026, 19.036], [2.3, 3.764, 21.366], [4.795, 9.014, 23.129], [6.089, 8.81, 19.152], [2.121, 9.991, 15.808], [1.903, 5.57, 16.643], [0.834, 10.762, 22.754], [3.696, 7.522, 17.233], [5.033, 3.753, 18.822], [4.79, 2.02, 23.124], [3.528, 5.39, 19.533], [8.667, 2.015, 21.655], [3.534, 8.888, 19.506], [4.831, 7.263, 21.169], [3.55, 2.281, 19.583], [10.046, 9.016, 23.128], [0.678, 2.417, 19.081], [8.795, 1.884, 19.486], [4.787, 5.518, 23.129], [7.229, 5.514, 23.179], [4.825, 3.771, 21.169], [4.827, 7.221, 19.059], [6.084, 7.264, 22.755], [5.185, 10.71, 19.023], [3.419, 5.516, 21.653], [9.636, 3.788, 19.052], [10.169, 10.796, 19.056], [10.223, 7.162, 18.98], [7.55, 3.765, 21.365], [0.837, 7.265, 22.75], [1.694, 5.906, 14.835], [2.077, 1.444, 13.08], [1.188, 10.926, 17.764], [2.978, 3.724, 17.442], [10.076, 3.763, 21.171], [7.664, 8.904, 17.831], [2.756, 1.325, 16.344], [8.667, 5.515, 21.654], [2.233, 9.114, 17.829], [10.079, 10.763, 21.171], [1.98, 5.515, 23.176], [6.535, 10.612, 17.392], [2.108, 3.7, 19.215], [1.98, 2.014, 23.182], [7.236, 9.016, 23.18], [7.553, 10.764, 21.362], [6.079, 3.765, 22.752], [4.257, 1.869, 15.322], [2.839, 8.092, 9.993], [7.555, 7.266, 21.368], [6.087, 10.763, 22.753], [2.303, 10.765, 21.366], [4.83, 10.761, 21.172], [0.763, 8.977, 19.241], [10.08, 7.266, 21.168], [8.235, 3.836, 17.738], [3.422, 9.016, 21.655], [3.416, 2.015, 21.655], [5.853, 3.584, 17.063], [0.786, 5.224, 18.932], [2.306, 7.266, 21.36], [9.57, 9.96, 14.123], [0.83, 3.763, 22.755], [6.929, 1.964, 15.327], [8.672, 9.015, 21.656], [1.987, 9.013, 23.178], [6.126, 7.432, 16.798], [7.018, 6.038, 12.511], [9.848, 6.135, 11.625], [8.768, 9.038, 19.543], [9.863, 3.6, 14.058], [5.559, 3.621, 14.895], [1.146, 7.313, 17.431], [4.556, 7.684, 14.493], [4.827, 4.605, 13.063], [0.221, 4.4, 16.559], [10.494, 10.729, 15.748], [3.312, 6.108, 13.533], [1.137, 2.169, 15.51], [0.424, 2.514, 11.933], [5.784, 8.423, 12.576], [5.696, 0.45, 14.6], [7.005, 9.23, 14.222], [9.154, 10.196, 17.349], [8.919, 7.366, 14.638], [7.364, 5.594, 17.11], [8.65, 5.513, 13.743]]}, "run_times": ["melt and quench of 2 cells with the learned potential PET-MAD, 64 runs (164 atoms): 2,031 to 5,452 s each on 4 vCPUs (AMD EPYC, Intel Xeon).", "r²SCAN relaxation in VASP, 128 runs (164 atoms): 2,058 to 8,592 s each on 16 vCPUs (AMD EPYC, Intel Xeon).", "HSE06 single point in VASP, 4 runs (164 atoms): 1,301 to 2,022 s each on 16 vCPUs (AMD EPYC, Intel Xeon)."]}